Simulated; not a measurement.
{"formula": "TlBr", "space_group": "Pm-3m", "property": "the gap in a hybrid whose share of exact exchange follows the crystal's screening", "method": {"name": "a dielectric-dependent hybrid, starting from the crystal as relaxed in r²SCAN+rVV10", "program": "dft", "run_in": "DD-r²SCANH with spin–orbit coupling", "in_general": "DD-r²SCANH is r²SCAN with a share 1/ε∞ of exact exchange at every range. Elements beyond Ni bring spin–orbit coupling, except beside some lanthanides. Zero-point motion, narrowing wide gaps by up to 1 eV, is omitted. Allowing for both, over 39 solids (Riemelmoser et al., 2026, Nat. Commun. 17, 8323) its mean error was 0.1 eV for gaps under 4.5 eV and 0.4 above. HSE06 rivals it only below 2 eV. The DFT code gives the permittivity and the levels, and our own scripts find the band edges among them.", "caveats": ["This hybrid has no fitted number, but its authors chose r²SCAN as its base by agreement with measured band gaps, and this crystal may have been among those compared."]}, "notes": ["That share is the inverse of the electronic permittivity, which by perturbation theory in r²SCAN is 5.67."], "structure": {"cell": {"a": 3.946}, "sites": [["Tl", "1a", 0, 0, 0], ["Br", "1b", 0.5, 0.5, 0.5]], "relaxed_in": "r²SCAN+rVV10", "starting_structure": "a measured one from the Crystallography Open Database"}, "values": {"band_gap_by_DD-r²SCANH_in_eV": 2.31, "excess_of_the_least_direct_gap_over_the_band_gap_by_DD-r²SCANH_in_eV": 0.52, "electronic_permittivity_by_r²SCAN": 5.67}, "notes_on_the_results": {"notes": ["The DFT code calculated the crystal as relaxed in r²SCAN+rVV10, with no atom moved, in the dielectric-dependent hybrid DD-r²SCANH, which here is r²SCAN with 17.6% exact exchange at every range.", "Band gap in DD-r²SCANH, with spin–orbit coupling: 2.31 eV, indirect, from X to R. The least direct gap is 2.83 eV, at X. Without the coupling the band gap is 3.05 eV, and direct."]}, "run_times": {"this_calculation": ["r²SCAN DFPT permittivity and Born charges with their ground state (2 atoms, 256 k-points, 256-point k-mesh for the field's response in a reduced basis): 18 s on 4 vCPUs (Intel Xeon).", "r²SCAN-based global hybrid single point with band energies (2 atoms, 128 k-points, bands at 1 k-point): 13 s on 16 vCPUs (Intel Xeon).", "r²SCAN+SOC single point with band energies (2 atoms, 5×5×5 k-mesh, with a search for the band edges over many further k-points): 6 s on 4 vCPUs (Intel Xeon).", "r²SCAN-based global hybrid+SOC single point (2 atoms, 128 k-points): 11 s on 16 vCPUs (Intel Xeon).", "Together these used 8.0 vCPU-minutes."]}}